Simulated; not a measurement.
{"material": "amorphous SiO₂/largely crystalline HfO₂ with an oxide layer of 75% Lu and 25% Ba", "family": "dipole layers between amorphous silica and largely crystalline hafnia", "design": {"dopant": "Lu", "codopant": "Ba", "share": 25}, "added_cations_1e14_per_cm2": {"Ba": 1.81, "Lu": 5.44}, "method": "Learned potentials made this structure. NEP89 quenched the two films, and PET-MAD relaxed them, and then, with every mass set to 25 u, melted the middle of the stack at 5000 K, held it at 3200 K for 4.5 ps, cooled it to 1400 K in 9 ps and then to 100 K, and relaxed it. r²SCAN at 500 eV (PAW, Γ point, dipole correction) then relaxed it for up to 12 steps, towards 0.12 eV/Å. Atoms tagged 0 stayed where the potentials put them, and those tagged 2 moved as one body. The undoped stacks' and crystalline oxides' values were calculated beforehand in the DFT code, with the same PAW files. A threshold shift is the vacuum step of a blank, which is the same stack with a layer of HfO₂, less this stack's.", "check_against_measurements": "This method missed its check: for six elements, differences between mean shifts were 0.32 V off, where 0.25 was allowed and predicting no change gives 0.44. That supports a large change's direction, and not its size. The other quantities are unchecked. No measured shift was compared for Ba. No measured shift was compared for Lu.", "limits": "There is no silicon channel, gate metal or fixed charge, and the layer was put at the interface by hand. The potentials have no explicit long-range electrostatics. PET-MAD's energies favour large dipoles more than r²SCAN's do, so it probably exaggerates differences between layers. The slab's free faces can set its gap. The melt's height is fixed by an assumed volume for each oxide, which the added thickness mostly repeats.", "note": "This is one small glass. Its step scatters from glass to glass by 0.6 to 1.2 V, depending on the layer, so only the mean of many is a prediction. A state's shares are as the DFT code divides it among the atoms, and another division would give other shares.", "zero_of_the_shifts": "The blank only adds HfO₂ to HfO₂, which should shift nothing, yet its vacuum step lies 0.26 ± 0.05 V from that of the stack with no layer, for an unknown cause. So the zero of these shifts is unsure by about that much, and those from the blank were mostly more negative than the measured ones.", "threshold_shift_of_all_cells_V": {"mean": -0.548, "standard_error": 0.073, "cells": 128, "mean_from_the_stack_with_no_layer": -0.284}, "r2SCAN": {"vacuum_step_hafnia_less_silica_eV": -1.297, "slab_gap_eV": 4.474, "highest_filled_state_shares": {"Si": 0.0, "O": 0.89, "Hf": 0.03, "Lu": 0.07, "Ba": 0.01}, "lowest_empty_state_shares": {"Si": 0.0, "O": 0.4, "Hf": 0.59, "Lu": 0.0, "Ba": 0.0}, "threshold_shift_V": -0.122, "largest_force_left_eV_per_angstrom": 0.078, "dopants": {"Ba": {"effective_coordination_number": 7.79, "oxygen_bond_angstrom": 2.848, "share_of_its_oxygens_on_Si": 0.47, "share_of_its_oxygens_on_Hf": 0.67}, "Lu": {"effective_coordination_number": 4.73, "oxygen_bond_angstrom": 2.188, "share_of_its_oxygens_on_Si": 0.64, "share_of_its_oxygens_on_Hf": 0.32}}, "Si_O_Si_bridges": 40, "oxygens_on_one_Si": 16, "O_O_bonds": 0}, "structure_from_the_learned_potentials": {"cell_angstrom": [10.5, 10.5, 29.0], "elements": "Si O O Si Si Si Si O O Si Si O Si O O O O O O Si O O Si O O O O Si O Si O Si O O O O O O Si O O O Si O Si O Si Si O Si O Si Si O O Si O O O O O O O Si O Si O O O O O O O O O Hf Hf Hf O O O Hf O Hf O Hf O Hf Hf Hf O O O Hf O O Hf Hf O O Hf Hf O O O Hf O O Hf O O Hf O O O O O Hf Hf O O Hf O O Hf O O Hf Hf O O O O O O O O O O O Hf O O O O O O Lu O O Lu O Ba Ba O Lu O Lu O O Lu Lu O", "tags": "0001100000110101011101100110010111110111010011111000110111100100101010101212122222122221221121121121212111221112112121221122122221112112112111221111111111111111111", "positions_angstrom": [[0.76, 0.581, 5.848], [4.452, 4.374, 8.014], [8.65, 3.185, 6.737], [3.788, 1.402, 11.058], [9.598, 4.14, 10.552], [4.683, 7.5, 6.548], [5.706, 1.906, 5.941], [0.191, 9.733, 6.555], [2.17, 0.05, 5.196], [8.631, 1.666, 6.148], [7.468, 6.069, 10.651], [3.329, 4.157, 10.67], [9.533, 9.768, 7.697], [10.492, 7.177, 14.024], [4.379, 6.017, 5.935], [0.644, 4.057, 11.106], [1.183, 1.844, 6.773], [0.977, 0.07, 11.421], [8.658, 2.986, 11.155], [6.883, 8.148, 12.865], [5.341, 3.475, 5.676], [5.495, 10.085, 9.464], [3.357, 3.815, 16.793], [3.704, 10.429, 7.451], [3.813, 7.754, 7.903], [4.287, 7.901, 10.448], [8.987, 5.583, 10.997], [9.352, 4.511, 7.341], [2.787, 3.875, 6.037], [6.772, 3.389, 15.538], [4.206, 8.718, 5.557], [9.994, 8.436, 13.167], [10.189, 9.814, 9.206], [5.949, 3.294, 14.099], [3.379, 2.556, 15.821], [5.97, 9.311, 12.12], [7.197, 1.58, 5.398], [7.367, 7.333, 11.607], [3.17, 4.471, 9.084], [6.418, 4.917, 11.018], [8.646, 0.603, 7.39], [2.448, 2.084, 11.699], [1.56, 3.396, 6.985], [2.054, 3.38, 8.53], [3.109, 7.547, 9.346], [0.243, 9.805, 13.776], [2.098, 3.721, 11.68], [1.003, 0.624, 12.985], [1.829, 8.468, 9.79], [7.62, 7.162, 7.696], [9.89, 1.242, 5.155], [4.726, 0.668, 8.481], [4.942, 9.338, 10.851], [3.73, 10.31, 11.329], [8.622, 8.436, 7.693], [0.58, 9.302, 10.472], [7.196, 6.698, 9.173], [3.918, 1.65, 9.478], [0.482, 1.436, 16.287], [9.582, 4.357, 8.937], [0.354, 4.46, 6.706], [2.425, 4.092, 13.214], [4.675, 0.869, 5.221], [4.265, 4.461, 6.39], [8.345, 8.732, 13.514], [3.661, 10.243, 5.826], [2.62, 6.007, 9.209], [8.454, 5.859, 7.112], [0.162, 1.931, 13.401], [5.608, 1.663, 7.558], [5.014, 2.024, 11.913], [6.298, 7.531, 6.809], [2.257, 5.109, 19.842], [6.54, 1.611, 23.843], [7.14, 3.377, 18.38], [5.102, 1.61, 22.317], [6.146, 1.555, 18.398], [10.358, 5.106, 22.313], [6.214, 10.359, 22.03], [8.985, 5.104, 23.781], [3.688, 6.866, 21.838], [10.352, 1.61, 22.314], [7.279, 6.769, 18.197], [5.1, 8.612, 22.323], [3.686, 10.363, 21.835], [7.687, 10.359, 23.415], [8.946, 3.35, 21.83], [3.402, 6.88, 19.64], [7.69, 6.858, 23.415], [7.691, 3.355, 23.413], [4.803, 10.372, 18.196], [0.565, 8.6, 16.372], [3.729, 8.615, 23.795], [0.691, 5.127, 18.379], [6.352, 8.46, 16.417], [8.94, 6.86, 21.83], [3.426, 10.353, 19.64], [8.664, 10.35, 19.762], [1.288, 8.61, 23.842], [10.064, 5.103, 20.143], [2.437, 6.86, 23.42], [8.65, 3.337, 19.765], [6.223, 3.358, 22.022], [7.535, 1.557, 19.965], [10.075, 1.581, 20.156], [3.376, 3.392, 19.76], [0.974, 3.358, 22.022], [6.546, 5.106, 23.843], [0.711, 1.552, 18.342], [7.33, 10.408, 18.109], [4.783, 8.586, 20.126], [2.439, 3.358, 23.416], [10.024, 3.311, 18.243], [2.288, 8.612, 19.825], [0.966, 6.86, 22.029], [4.812, 1.731, 20.066], [0.964, 10.361, 22.029], [8.637, 6.85, 19.766], [2.435, 10.361, 23.419], [8.981, 8.61, 23.785], [4.748, 6.875, 18.086], [6.106, 8.637, 18.378], [3.73, 1.61, 23.791], [3.696, 3.356, 21.834], [6.131, 5.126, 18.514], [6.215, 6.861, 22.031], [1.294, 5.107, 23.842], [10.351, 8.611, 22.315], [5.106, 5.107, 22.318], [9.925, 6.842, 18.2], [9.984, 10.35, 18.235], [7.539, 8.618, 19.894], [8.937, 10.361, 21.828], [4.806, 5.105, 20.135], [2.05, 10.323, 17.956], [6.541, 8.609, 23.845], [2.085, 3.514, 17.856], [3.365, 5.266, 16.075], [1.288, 1.613, 23.844], [10.067, 8.589, 20.168], [0.747, 8.574, 18.427], [2.279, 1.657, 19.723], [3.734, 5.109, 23.787], [8.98, 1.605, 23.788], [7.539, 5.118, 20.054], [8.388, 3.441, 15.181], [6.141, 7.282, 13.975], [6.782, 3.226, 12.046], [10.258, 8.369, 11.552], [3.153, 8.231, 15.403], [1.992, 10.079, 15.743], [6.477, 1.976, 16.346], [8.451, 0.028, 15.806], [8.462, 6.472, 15.794], [0.392, 5.052, 16.241], [10.488, 3.137, 15.156], [1.94, 6.836, 18.003], [3.776, 2.517, 13.801], [2.422, 0.659, 13.856], [6.346, 4.831, 16.289], [4.889, 7.069, 15.712], [1.556, 6.792, 15.615], [4.527, 3.609, 17.995]]}, "structure_after_r2SCAN": {"cell_angstrom": [10.5, 10.5, 29.0], "elements": "Si O O Si Si Si Si O O Si Si O Si O O O O O O Si O O Si O O O O Si O Si O Si O O O O O O Si O O O Si O Si O Si Si O Si O Si Si O O Si O O O O O O O Si O Si O O O O O O O O O Hf Hf Hf O O O Hf O Hf O Hf O Hf Hf Hf O O O Hf O O Hf Hf O O Hf Hf O O O Hf O O Hf O O Hf O O O O O Hf Hf O O Hf O O Hf O O Hf Hf O O O O O O O O O O O Hf O O O O O O Lu O O Lu O Ba Ba O Lu O Lu O O Lu Lu O", "tags": "0001100000110101011101100110010111110111010011111000110111100100101010101212122222122221221121121121212111221112112121221122122221112112112111221111111111111111111", "positions_angstrom": [[0.76, 0.581, 5.848], [4.452, 4.374, 8.014], [8.65, 3.185, 6.737], [3.728, 1.401, 11.013], [9.542, 4.16, 10.538], [4.683, 7.5, 6.548], [5.706, 1.906, 5.941], [0.191, 9.733, 6.555], [2.17, 0.05, 5.196], [8.631, 1.666, 6.148], [7.422, 6.114, 10.634], [3.303, 4.208, 10.664], [9.533, 9.768, 7.697], [10.442, 7.201, 13.871], [4.379, 6.017, 5.935], [0.587, 4.102, 11.071], [1.183, 1.844, 6.773], [0.971, 0.101, 11.321], [8.592, 3.004, 11.106], [6.867, 8.185, 12.776], [5.341, 3.475, 5.676], [5.481, 10.084, 9.464], [3.234, 3.876, 16.622], [3.704, 10.429, 7.451], [3.813, 7.754, 7.903], [4.249, 7.894, 10.45], [8.919, 5.59, 11.007], [9.352, 4.511, 7.341], [2.787, 3.875, 6.037], [6.683, 3.5, 15.378], [4.206, 8.718, 5.557], [9.956, 8.486, 13.059], [10.178, 9.86, 9.179], [5.811, 3.405, 13.979], [3.27, 2.568, 15.717], [5.892, 9.342, 12.117], [7.197, 1.58, 5.398], [7.376, 7.472, 11.463], [3.158, 4.487, 9.069], [6.335, 5.017, 11.049], [8.646, 0.603, 7.39], [2.388, 2.125, 11.596], [1.56, 3.396, 6.985], [2.054, 3.38, 8.53], [3.09, 7.545, 9.326], [0.206, 9.852, 13.661], [2.038, 3.754, 11.622], [0.941, 0.676, 12.86], [1.815, 8.483, 9.726], [7.62, 7.162, 7.696], [9.89, 1.242, 5.155], [4.726, 0.668, 8.481], [4.883, 9.344, 10.832], [3.658, 10.311, 11.274], [8.622, 8.436, 7.693], [0.579, 9.32, 10.406], [7.15, 6.659, 9.134], [3.9, 1.662, 9.444], [0.343, 1.542, 16.09], [9.582, 4.357, 8.937], [0.354, 4.46, 6.706], [2.296, 4.101, 13.173], [4.675, 0.869, 5.221], [4.265, 4.461, 6.39], [8.319, 8.787, 13.424], [3.661, 10.243, 5.826], [2.584, 6.014, 9.168], [8.454, 5.859, 7.112], [0.053, 1.956, 13.226], [5.608, 1.663, 7.558], [4.956, 2.006, 11.872], [6.298, 7.531, 6.809], [2.103, 5.204, 19.649], [6.367, 1.719, 23.627], [7.007, 3.485, 18.192], [4.929, 1.718, 22.102], [6.013, 1.658, 18.204], [10.184, 5.213, 22.097], [6.041, 10.467, 21.815], [8.812, 5.212, 23.566], [3.515, 6.973, 21.622], [10.179, 1.717, 22.098], [7.146, 6.882, 17.984], [4.926, 8.719, 22.107], [3.513, 10.471, 21.619], [7.514, 10.466, 23.199], [8.773, 3.458, 21.614], [3.26, 6.974, 19.421], [7.517, 6.966, 23.2], [7.517, 3.463, 23.197], [4.664, 10.489, 17.991], [0.457, 8.672, 16.183], [3.556, 8.723, 23.579], [0.553, 5.222, 18.191], [6.205, 8.585, 16.207], [8.767, 6.968, 21.615], [3.283, 10.458, 19.428], [8.513, 10.451, 19.547], [1.115, 8.718, 23.626], [9.906, 5.205, 19.936], [2.264, 6.968, 23.204], [8.504, 3.443, 19.557], [6.05, 3.466, 21.806], [7.381, 1.658, 19.763], [9.919, 1.678, 19.942], [3.231, 3.489, 19.56], [0.8, 3.465, 21.806], [6.372, 5.214, 23.627], [0.567, 1.647, 18.141], [7.193, 10.512, 17.899], [4.628, 8.688, 19.903], [2.266, 3.465, 23.201], [9.891, 3.41, 18.045], [2.139, 8.709, 19.622], [0.793, 6.967, 21.813], [4.658, 1.835, 19.865], [0.791, 10.469, 21.813], [8.488, 6.96, 19.552], [2.262, 10.469, 23.203], [8.808, 8.718, 23.57], [4.615, 6.97, 17.866], [5.967, 8.753, 18.166], [3.557, 1.718, 23.576], [3.522, 3.464, 21.618], [6.002, 5.238, 18.324], [6.042, 6.968, 21.816], [1.12, 5.215, 23.627], [10.178, 8.718, 22.099], [4.933, 5.215, 22.103], [9.799, 6.938, 18.0], [9.848, 10.44, 18.02], [7.384, 8.725, 19.689], [8.763, 10.468, 21.613], [4.652, 5.218, 19.929], [1.916, 10.419, 17.765], [6.368, 8.717, 23.63], [1.954, 3.612, 17.667], [3.261, 5.306, 15.873], [1.115, 1.721, 23.628], [9.91, 8.695, 19.956], [0.608, 8.665, 18.232], [2.126, 1.76, 19.521], [3.561, 5.216, 23.572], [8.807, 1.712, 23.572], [7.388, 5.233, 19.856], [8.28, 3.553, 14.946], [6.174, 7.233, 13.842], [6.705, 3.266, 11.978], [10.232, 8.395, 11.459], [3.069, 8.291, 15.208], [1.909, 10.123, 15.568], [6.395, 2.084, 16.164], [8.384, 0.141, 15.624], [8.383, 6.548, 15.602], [0.274, 5.134, 16.06], [10.41, 3.242, 14.935], [1.819, 6.923, 17.803], [3.707, 2.576, 13.717], [2.353, 0.731, 13.728], [6.259, 4.935, 16.117], [4.811, 7.13, 15.528], [1.48, 6.849, 15.447], [4.407, 3.706, 17.81]]}, "run_times": ["melt and quench of 2 cells with the learned potential PET-MAD, 64 runs (163 atoms): 1,997 to 6,034 s each on 4 vCPUs (AMD EPYC, Intel Xeon).", "r²SCAN relaxation, 128 runs (163 atoms): 150 to 2,032 s each on 16 vCPUs (AMD EPYC, Intel Xeon).", "HSE06 single point, 4 runs (163 atoms): 460 to 1,134 s each on 16 vCPUs (AMD EPYC, Intel Xeon)."]}